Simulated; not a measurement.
{"formula": "Fr2MnCl6", "space_group": "Fm-3m", "property": "magnetic ordering temperature, exchange couplings and magnons", "method": {"name": "r²SCAN+U+rVV10 (U = 1.7 eV on Mn) fit to collinear orders' energies, with a classical Monte Carlo", "program": "The DFT code and UppASD 6.0.2", "known_error": "On oxides and fluorides with a U it was mostly too low, and came within a quarter of the measured ordering temperature for 7 of 9 in our first test but only 1 of 11 in a second, where it gave 0.1 to 2 times the measured one, and it was far too high for a ferromagnetic iodide."}, "notes": ["The couplings are from the energies of collinear orders, with the relaxed crystal held. 8 runs were made, in cells of up to 36 atoms. The k-meshes have 12 to 36 points.", "The Curie–Weiss temperature is much rougher than an ordering temperature, and can have the wrong sign where couplings compete.", "A coupling's neighbours are the number of such pairs that an atom of its first site has, on average.", "With the same couplings, quantum spins S would have mean-field and Curie–Weiss temperatures (S + 1)/S times as large as these classical ones.", "With a U the couplings and magnons may still be too strong. Classical spins order too low, which can hide that in the temperature.", "The values leave out spin–orbit coupling.", "The remaining notes are on the crystal's structure and ground state.", "Nearly all the compounds of Fr from which the hull is built are copies of like elements' compounds, so a missing competing phase is likelier than usual.", "In our tests on five chlorides and bromides, the gap in r²SCAN with a U was up to 1.5 eV too narrow.", "r²SCAN+U+rVV10 can choose the wrong magnetic order, or give one to a crystal that really has none."], "caution": "Some of these results are doubtful; see the notes after them.", "structure": {"cell": {"a": 10.272}, "sites": [["Fr", "8c", 0.25, 0.25, 0.25], ["Mn", "4a", 0, 0, 0], ["Cl", "24e", 0.224, 0, 0]], "relaxed_in": "r²SCAN+U+rVV10 (U = 1.7 eV on Mn)", "starting_structure": "a guess, made by putting other elements into another crystal's structure, with its cell estimated from like compounds, by learned potentials and a fit to DFT's volumes"}, "values": {"neel_temperature_K": null, "mean_field_temperature_K": 3.3, "curie_weiss_temperature_K": -10.0, "model_keeps_the_order": true, "magnon_bandwidth_meV": 1.1, "fastest_magnon_speed_km_per_s": 0.89, "mean_spins_with_what_they_induce_μB": {"Mn": 3.0}, "chief_couplings": [{"pair": "Mn–Mn", "distance_Å": 7.26, "neighbours": 12, "spins": "67% opposed", "J_meV": -0.22}]}, "ground_state": {"method": "r²SCAN+U+rVV10", "program": "dft", "energy_above_hull_meV_per_atom": 0, "magnetic_order": "antiferromagnetic"}, "notes_on_the_results": {"notes": ["They are fitted to E = −Σ J e·e over pairs of unit vectors, so a positive J favours parallel spins. There is 1 coupling, out to 7.3 Å, which takes in those of longer bonds. The fit misses the energies by 0.02 meV per spin, where those energies span 1.7 meV per spin.", "All of one atom's couplings add up to: Mn +0.86 meV. In such a sum each counts as positive where it favours this order. In the model, parallel spins lie 1.7 meV per spin above this order, with the structure held.", "In the model this order is stable against every small turn, so no spiral, canting or other order lies lower.", "In a classical Monte Carlo (UppASD) it orders at 1.1 K, against 3.3 K in mean field. In two directions or three the order has next to no stiffness against a slow twist, since its couplings are weak there, or cancel. The Monte Carlo's figure then rests on what little holds the order together, and on the shape of the sample that was simulated, so it isn't given as a value. Whether and where the real crystal orders would also depend on quantum fluctuations and on the anisotropy, which is left out.", "The magnons are from linear spin-wave theory without anisotropy. The long waves' speed in the slowest direction couldn't be settled.", "The remaining notes are on the crystal's structure and ground state.", "The spins lie 7.3 Å or more apart and hardly couple, so they would be paramagnetic at all but the lowest temperatures."]}, "run_times": {"this_property": ["r²SCAN+U+rVV10 single point, 4 runs (18 atoms, spin-polarised): from 46 s to 92 s (both of those: 36 k-points) on 4 vCPUs, summing to 4.2 min.", "r²SCAN+U+rVV10 single point, 4 runs (36 atoms, spin-polarised): from 51 s (12 k-points) to 74 s (16 k-points) on 16 vCPUs, summing to 4.4 min.", "UppASD, classical Heisenberg Monte Carlo temperature scan with the model's ground state and spin waves (2 spins and 12 couplings per cell, supercells of some thousands of spins): 35 s on 16 vCPUs (AMD EPYC).", "Together these used 96 vCPU-minutes."]}}